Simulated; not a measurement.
{"formula": "KTlCdSe2", "space_group": "C2/m", "property": "spin–orbit splittings at the band edges", "method": {"name": "r²SCAN with spin–orbit coupling", "program": "dft", "known_error": "In our tests on 11 semiconductors with no atom heavier than tellurium, r²SCAN's split-off energies were typically 5% under the measured ones (in Carrier and Wei, arXiv:cond-mat/0403409), while its gaps are usually too narrow, and its spin splittings have had only one test against measurement (Sakano et al., arXiv:1205.3005)."}, "notes": ["The bands, and so the gap, were made self-consistent with spin–orbit coupling, with no atom moved.", "The crystal has an inversion, which with time reversal keeps every level twofold, so no band's spins are split.", "Coordinates of k are in the reciprocal axes of the conventional cell.", "The remaining notes are on the crystal's structure and ground state.", "The gap in r²SCAN+rVV10 is typically 20 to 30% too narrow, by our tests."], "caution": "The crystal's structure or ground state is in some doubt; see the notes after the results.", "values": {"r²SCAN_gap_without_the_coupling_eV": 1.59, "r²SCAN_gap_with_the_coupling_eV": 1.51, "valence_top_at": "zone-boundary point k = (0, 0, 0.5)", "conduction_bottom_at": "zone-boundary point k = (0.5, 0.5, −0.5)", "valence_spin_splitting_meV": 0, "valence_spin_splitting_coefficient_α_eV_Å": 0, "conduction_spin_splitting_meV": 0, "conduction_spin_splitting_coefficient_α_eV_Å": 0}, "structure": {"cell": {"a": 17.18, "b": 4.354, "c": 9.975, "beta": 123.2}, "sites": [["K", "4i", 0.2341, 0, 0.2818], ["Tl", "4i", 0.3977, 0, 0.0815], ["Cd", "4i", 0.0599, 0, 0.4192], ["Se", "4i", 0.1288, 0, 0.7367], ["Se", "4i", 0.392, 0, 0.6718]], "relaxed_in": "r²SCAN+rVV10", "starting_structure": "a calculated one from the Alexandria database"}, "ground_state": {"method": "r²SCAN+rVV10", "program": "dft", "energy_above_hull_meV_per_atom": 25, "magnetic_order": "none"}, "notes_on_the_results": {"notes": ["Without the coupling, neither edge is a threefold level that lies clear of the other bands, so no split-off energy is given.", "The remaining notes are on the crystal's structure and ground state.", "The crystal's strongest bonds, judged by their lengths, formed layers before its relaxation, and now form a three-dimensional network."]}, "run_times": {"this_property": ["r²SCAN single point, 2 runs (10 atoms): 9 s (36 k-points) and 25 s (135 k-points) on 4 vCPUs (Intel Xeon).", "r²SCAN single point with band energies (10 atoms, 36 k-points, bands at 87 k-points): 14 s on 16 vCPUs (Intel Xeon).", "r²SCAN single point with band energies (10 atoms, 36 k-points, bands at 39 k-points): 23 s on 4 vCPUs (Intel Xeon).", "r²SCAN+SOC single point with band energies (10 atoms, 36 k-points, with a search for the band edges over many further k-points): 15 s on 16 vCPUs (Intel Xeon).", "Together these used 12 vCPU-minutes."]}}